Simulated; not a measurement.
{"series": "on several surfaces: first AlH₃(NMe₃) binds at X–H and loses H as H₂; and in this step the grafted group loses H as H₂ to another X–H", "what_changes": "the surface", "about": "These values are gathered from the members' own records, and the series may have further members that aren't given here. A pair of members is compared in the methods that have both. The methods disagree on it if two put it in opposite orders, each by more than any stated margin, and it's otherwise too close to tell if one is within that margin. Signs are counted likewise. A percentage is null where the mean size is within the margin. Agreement between methods doesn't show that they're right.", "quantities": [{"quantity": "the barrier from the lowest earlier minimum on the surface to the saddle, in eV", "methods_and_checks": ["Plane-wave PAW DFT on slabs in VASP 6.6.1, with no zero-point terms. A learned potential proposed the structures, r²SCAN+rVV10 converged them, and any other method is a single point on those. This sort of step missed our check against measurements. Against 4 measured apparent activation energies, of silanes with silica's OH and of water with Al–CH₃, with zero-point terms added, r²SCAN+rVV10 was off by 0.27 eV on average (31% of their mean size), and too low in 2. On the same structures the error was 0.26 eV (30%) in HSE06-D3(BJ), 0.28 eV (33%) in rev-vdW-DF2, 0.48 eV (56%) in RPBE. Of 5 differences over 0.3 eV between those cases, r²SCAN+rVV10 had the right sign in 3, and was off by 0.45 eV (55%) on average. One reference was measured in supercritical CO₂, and one is our slope through two measured rates. No barrier of a metal precursor, or on a nitride, was checked. As a rough test of energies, one molecule's ligand exchanges in r²SCAN+rVV10 released this share of a whole cycle's measured heat, which includes the film's condensation: 72% for Al₂O₃. These checks, and any counts of repeated searches, are from calculations in our DFT code, another code. On our DFT code's structures for 81 cases, VASP's barriers and energies differed from that code's by a mean 0.016 eV in r²SCAN+rVV10 (1.4% of their mean size), by 0.009 eV or less in HSE06-D3(BJ) and RPBE (under 1%), and by 0.031 eV in rev-vdW-DF2 (3%). In the 38 quickest of 64 cases that were repeated whole, r²SCAN+rVV10's values differed by a median 0.013 eV (1%). But three of those searches ended with another path or site, and had values up to fourfold, or 1.5 eV, apart. RPBE has no dispersion term, so can put a state that dispersion binds, as it does a large adsorbed molecule, far too high. The methods' agreement is therefore also counted without it."], "members": [{"member": "amorphous SiO₂ with 4.1 OH per nm²", "note": "Its own record lists a doubt. Its first exchange was kept to paired silanols, and so may be at another site than that exchange's own record has. It lies at whichever site of one amorphous patch its own search chose, so a difference from another member can be that of their sites.", "r²SCAN+rVV10": 0.51, "HSE06-D3(BJ)": 0.71, "rev-vdW-DF2": 0.55, "RPBE": 0.6}, {"member": "hydroxylated α-Al₂O₃(0001), with 15.3 bridging OH per nm²", "r²SCAN+rVV10": 0.59, "HSE06-D3(BJ)": 0.7, "rev-vdW-DF2": 0.61, "RPBE": 0.75}], "agreement": {"margin": 0.03, "all methods but RPBE": {"on_each_member's_sign": {"agree": 2, "disagree": 0}, "on_each_pair's_order": {"agree": 0, "disagree": 0, "too_close_to_tell": 1}}, "all methods": {"on_each_member's_sign": {"agree": 2, "disagree": 0}, "on_each_pair's_order": {"agree": 0, "disagree": 0, "too_close_to_tell": 1}}, "HSE06-D3(BJ) against r²SCAN+rVV10": {"on_each_member's_sign": {"agree": 2, "disagree": 0}, "on_each_pair's_order": {"agree": 0, "disagree": 0, "too_close_to_tell": 1}, "mean_difference": 0.155, "mean_absolute_difference_as_percent_of_the_mean_size": 28.2, "mean_absolute_difference_in_changes_between_members_as_percent_of_their_mean_size": 112.5}, "rev-vdW-DF2 against r²SCAN+rVV10": {"on_each_member's_sign": {"agree": 2, "disagree": 0}, "on_each_pair's_order": {"agree": 1, "disagree": 0}, "mean_difference": 0.03, "mean_absolute_difference_as_percent_of_the_mean_size": 5.5, "mean_absolute_difference_in_changes_between_members_as_percent_of_their_mean_size": 25.0}, "RPBE against r²SCAN+rVV10": {"on_each_member's_sign": {"agree": 2, "disagree": 0}, "on_each_pair's_order": {"agree": 1, "disagree": 0}, "mean_difference": 0.125, "mean_absolute_difference_as_percent_of_the_mean_size": 22.7, "mean_absolute_difference_in_changes_between_members_as_percent_of_their_mean_size": 87.5}}}, {"quantity": "the largest rise on the whole way from the reactants to the products, any desorption included, in eV", "methods_and_checks": ["Plane-wave PAW DFT on slabs in VASP 6.6.1, with no zero-point terms. A learned potential proposed the structures, r²SCAN+rVV10 converged them, and any other method is a single point on those. This sort of step missed our check against measurements. Against 4 measured apparent activation energies, of silanes with silica's OH and of water with Al–CH₃, with zero-point terms added, r²SCAN+rVV10 was off by 0.27 eV on average (31% of their mean size), and too low in 2. On the same structures the error was 0.26 eV (30%) in HSE06-D3(BJ), 0.28 eV (33%) in rev-vdW-DF2, 0.48 eV (56%) in RPBE. Of 5 differences over 0.3 eV between those cases, r²SCAN+rVV10 had the right sign in 3, and was off by 0.45 eV (55%) on average. One reference was measured in supercritical CO₂, and one is our slope through two measured rates. No barrier of a metal precursor, or on a nitride, was checked. As a rough test of energies, one molecule's ligand exchanges in r²SCAN+rVV10 released this share of a whole cycle's measured heat, which includes the film's condensation: 72% for Al₂O₃. These checks, and any counts of repeated searches, are from calculations in our DFT code, another code. On our DFT code's structures for 81 cases, VASP's barriers and energies differed from that code's by a mean 0.016 eV in r²SCAN+rVV10 (1.4% of their mean size), by 0.009 eV or less in HSE06-D3(BJ) and RPBE (under 1%), and by 0.031 eV in rev-vdW-DF2 (3%). In the 38 quickest of 64 cases that were repeated whole, r²SCAN+rVV10's values differed by a median 0.013 eV (1%). But three of those searches ended with another path or site, and had values up to fourfold, or 1.5 eV, apart. RPBE has no dispersion term, so can put a state that dispersion binds, as it does a large adsorbed molecule, far too high. The methods' agreement is therefore also counted without it."], "members": [{"member": "amorphous SiO₂ with 4.1 OH per nm²", "note": "Its own record lists a doubt. Its first exchange was kept to paired silanols, and so may be at another site than that exchange's own record has. It lies at whichever site of one amorphous patch its own search chose, so a difference from another member can be that of their sites.", "r²SCAN+rVV10": 0.51, "HSE06-D3(BJ)": 0.71, "rev-vdW-DF2": 0.55, "RPBE": 0.6}, {"member": "hydroxylated α-Al₂O₃(0001), with 15.3 bridging OH per nm²", "r²SCAN+rVV10": 0.59, "HSE06-D3(BJ)": 0.7, "rev-vdW-DF2": 0.61, "RPBE": 0.75}], "agreement": {"margin": 0.03, "all methods but RPBE": {"on_each_member's_sign": {"agree": 2, "disagree": 0}, "on_each_pair's_order": {"agree": 0, "disagree": 0, "too_close_to_tell": 1}}, "all methods": {"on_each_member's_sign": {"agree": 2, "disagree": 0}, "on_each_pair's_order": {"agree": 0, "disagree": 0, "too_close_to_tell": 1}}, "HSE06-D3(BJ) against r²SCAN+rVV10": {"on_each_member's_sign": {"agree": 2, "disagree": 0}, "on_each_pair's_order": {"agree": 0, "disagree": 0, "too_close_to_tell": 1}, "mean_difference": 0.155, "mean_absolute_difference_as_percent_of_the_mean_size": 28.2, "mean_absolute_difference_in_changes_between_members_as_percent_of_their_mean_size": 112.5}, "rev-vdW-DF2 against r²SCAN+rVV10": {"on_each_member's_sign": {"agree": 2, "disagree": 0}, "on_each_pair's_order": {"agree": 1, "disagree": 0}, "mean_difference": 0.03, "mean_absolute_difference_as_percent_of_the_mean_size": 5.5, "mean_absolute_difference_in_changes_between_members_as_percent_of_their_mean_size": 25.0}, "RPBE against r²SCAN+rVV10": {"on_each_member's_sign": {"agree": 2, "disagree": 0}, "on_each_pair's_order": {"agree": 1, "disagree": 0}, "mean_difference": 0.125, "mean_absolute_difference_as_percent_of_the_mean_size": 22.7, "mean_absolute_difference_in_changes_between_members_as_percent_of_their_mean_size": 87.5}}}, {"quantity": "the reaction energy, in eV", "methods_and_checks": ["Plane-wave PAW DFT on slabs in VASP 6.6.1, with no zero-point terms. A learned potential proposed the structures, r²SCAN+rVV10 converged them, and any other method is a single point on those. This sort of step missed our check against measurements. Against 4 measured apparent activation energies, of silanes with silica's OH and of water with Al–CH₃, with zero-point terms added, r²SCAN+rVV10 was off by 0.27 eV on average (31% of their mean size), and too low in 2. On the same structures the error was 0.26 eV (30%) in HSE06-D3(BJ), 0.28 eV (33%) in rev-vdW-DF2, 0.48 eV (56%) in RPBE. Of 5 differences over 0.3 eV between those cases, r²SCAN+rVV10 had the right sign in 3, and was off by 0.45 eV (55%) on average. One reference was measured in supercritical CO₂, and one is our slope through two measured rates. No barrier of a metal precursor, or on a nitride, was checked. As a rough test of energies, one molecule's ligand exchanges in r²SCAN+rVV10 released this share of a whole cycle's measured heat, which includes the film's condensation: 72% for Al₂O₃. These checks, and any counts of repeated searches, are from calculations in our DFT code, another code. On our DFT code's structures for 81 cases, VASP's barriers and energies differed from that code's by a mean 0.016 eV in r²SCAN+rVV10 (1.4% of their mean size), by 0.009 eV or less in HSE06-D3(BJ) and RPBE (under 1%), and by 0.031 eV in rev-vdW-DF2 (3%). In the 38 quickest of 64 cases that were repeated whole, r²SCAN+rVV10's values differed by a median 0.013 eV (1%). But three of those searches ended with another path or site, and had values up to fourfold, or 1.5 eV, apart. RPBE has no dispersion term, so can put a state that dispersion binds, as it does a large adsorbed molecule, far too high. The methods' agreement is therefore also counted without it."], "members": [{"member": "amorphous SiO₂ with 4.1 OH per nm²", "note": "Its own record lists a doubt. Its first exchange was kept to paired silanols, and so may be at another site than that exchange's own record has. It lies at whichever site of one amorphous patch its own search chose, so a difference from another member can be that of their sites.", "r²SCAN+rVV10": -0.99, "HSE06-D3(BJ)": -0.79, "rev-vdW-DF2": -0.9, "RPBE": -0.96}, {"member": "hydroxylated α-Al₂O₃(0001), with 15.3 bridging OH per nm²", "r²SCAN+rVV10": -0.54, "HSE06-D3(BJ)": -0.45, "rev-vdW-DF2": -0.56, "RPBE": -0.63}], "agreement": {"margin": 0.03, "all methods but RPBE": {"on_each_member's_sign": {"agree": 2, "disagree": 0}, "on_each_pair's_order": {"agree": 1, "disagree": 0}}, "all methods": {"on_each_member's_sign": {"agree": 2, "disagree": 0}, "on_each_pair's_order": {"agree": 1, "disagree": 0}}, "HSE06-D3(BJ) against r²SCAN+rVV10": {"on_each_member's_sign": {"agree": 2, "disagree": 0}, "on_each_pair's_order": {"agree": 1, "disagree": 0}, "mean_difference": 0.145, "mean_absolute_difference_as_percent_of_the_mean_size": 19.0, "mean_absolute_difference_in_changes_between_members_as_percent_of_their_mean_size": 24.4}, "rev-vdW-DF2 against r²SCAN+rVV10": {"on_each_member's_sign": {"agree": 2, "disagree": 0}, "on_each_pair's_order": {"agree": 1, "disagree": 0}, "mean_difference": 0.035, "mean_absolute_difference_as_percent_of_the_mean_size": 7.2, "mean_absolute_difference_in_changes_between_members_as_percent_of_their_mean_size": 24.4}, "RPBE against r²SCAN+rVV10": {"on_each_member's_sign": {"agree": 2, "disagree": 0}, "on_each_pair's_order": {"agree": 1, "disagree": 0}, "mean_difference": -0.03, "mean_absolute_difference_as_percent_of_the_mean_size": 7.8, "mean_absolute_difference_in_changes_between_members_as_percent_of_their_mean_size": 26.7}}}]}